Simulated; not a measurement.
{"formula": "ErNi2Al3", "space_group": "P6/mmm", "property": "optical response and colour of a metal", "method": {"name": "r²SCAN", "program": "our DFT code", "known_error": "In our tests on 21 metals, its reflectance near 633 nm missed the measured one by 4 percentage points in the median, but by 19 to 28 in copper, TiN and AuAl₂, and in an earlier test by 38 in VN."}, "notes": ["The spectrum is that of independent particles, without local fields or spin–orbit coupling. The free electrons' damping isn't calculated, but taken as 0.1 eV. The transitions between bands are smeared by 0.1 eV, and their lifetimes, which would smooth peaks and dips, are left out.", "A reflectance is a flat surface's at normal incidence, and the colour is that of its mirror reflection in daylight. They and ε are means over polarisations. The film is free-standing and has that mean ε, and the sunlight is AM1.5G. The sphere is far smaller than the wavelength, and a value for a range is a mean over photon energy. The dip is the lowest clear local minimum from 390 to 750 nm, and its place is only rough.", "The 4f electrons of Er are held in the core, so every transition from or to them is missing.", "The lowest plasmon is taken as the first energy at which ε₁ rises through zero with an ε₂ under 2, or under 5 if that zero is sharp. The strongest peak of energy loss can lie far higher. Over 8 eV ε₁ often grazes zero, so the plasmon can be many eV wide, and another zero could have counted. Its energy hasn't been tested against measurement.", "The remaining notes are on the crystal's structure and ground state.", "Er is calculated as trivalent, with its 4f electrons held in the core, so their moment and levels are left out. Its PAW file is pslibrary's, regenerated with an added f projector that was set by agreement with VASP."], "structure": {"cell": {"a": 8.911, "c": 4.04}, "sites": [["Er", "1a", 0, 0, 0], ["Er", "2d", "1/3", "2/3", 0.5], ["Ni", "6l", 0.1807, 0.3614, 0], ["Al", "3f", 0.5, 0, 0], ["Al", "6k", 0.2979, 0, 0.5]], "relaxed_in": "r²SCAN", "starting_structure": "a calculated one from the Materials Project"}, "values": {"unscreened_plasma_energy_of_free_electrons_eV": 4.13, "least_unscreened_plasma_energy_over_polarisations_eV": 3.69, "polarisation_of_plasmon_and_onset": "along c", "lowest_plasmon_eV": 15.82, "interband_onset_eV": null, "reflectance_percent": {"450 nm": 41, "550 nm": 49, "633 nm": 46, "650 nm": 47}, "permittivity_at_633_nm": {"ε1": -0.33, "ε2": 12}, "dip_in_reflectance": {"wavelength_nm": 440, "reflectance_percent": 41}, "interband_ε2": {"0.5 eV": 84, "0.75 eV": 60, "1 eV": 36, "1.25 eV": 22, "1.5 eV": 14, "2 eV": 13, "3 eV": 12, "5 eV": 8.4}, "plasmonic_quality_−ε1/ε2_at_633_nm": 0.03, "colour_CIELAB": {"L*": 75, "a*": -6, "b*": 7, "C*": 9}, "sunlight_absorbed_by_an_opaque_piece_percent": 39, "daylight_through_a_10_nm_film_percent": 31, "width_of_hyperbolic_range_eV": 0.0, "absorption_of_a_small_sphere_in_water_um2_per_um3": {"400 to 700 nm": 20, "700 to 1350 nm": 6.4}, "mean_interband_ε2_from_800_to_2500_nm": 40}, "ground_state": {"method": "r²SCAN", "program": "our DFT code", "energy_above_hull_meV_per_atom": 0, "magnetic_order_without_4f_moments": "none"}, "notes_on_the_results": {"notes": ["The free electrons' plasma energy is 4.13 eV (3.7 across c and 4.9 along c). The plasmon is given for light polarised along c, where the crystal conducts best. That polarisation's ε₁ first rises through zero at 1.99 eV, but with an ε₂ of 9.8 that is too damped to count as a plasmon. The lowest zero that is sharp, or has little loss, is the plasmon at 15.82 eV.", "Up to 8 eV, the mean ε₂ of the transitions between bands has local peaks of 15 at 2.2 eV and 14 at 3.4 eV. For light polarised along c, the ε₂ of the transitions between bands is already over 1 at 0.3 eV, the lowest energy that is looked at, so no onset is given. A clear window, in which it stays under 1 just above the plasmon, is looked for only where the plasmon lies under 5 eV.", "At 633 nm, depending on the polarisation, it reflects 47% across c and 43% along c, a contrast of 4 points.", "Between 0.5 and 5 eV, a small sphere of it in water absorbs with its most prominent peak at 2.62 eV, where its cross-section for each volume is 26 μm² per μm³ and ε is −1.3 + 10i for the polarisation that absorbs most. By 5 eV that cross-section has risen further, to 63. The sphere's plasmon needs ε₁ near −3.5 and a small ε₂.", "From 1.99 eV to 2.37 eV, ε₁ is negative for one polarisation and positive for another, and that is the widest of several such stretches. But to count as hyperbolic it has to be larger in size than ε₂ in both, and no such range is 0.05 eV wide. Within that stretch it comes nearest at 2.20 eV, where ε is −0.70 + 15i across c and 0.73 + 14i along c."]}, "run_times": {"this_property": ["Our DFT code, r²SCAN single point with independent-particle optics (18 atoms, 275 k-points, 129 empty bands): 30 min on 4 vCPUs (AMD EPYC)."]}}